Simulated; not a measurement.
{"formula": "TiMnIrSn", "space_group": "F-43m", "property": "relaxed structure and formation energy", "method": {"name": "r²SCAN", "program": "dft", "known_error": "On magnetic metals in our tests, it missed measured formation enthalpies by 0.08 eV per atom and volumes by 2% on average. Its competing phases and elements may have used any of our builds. Put on one zero, their energies agreed within 0.13 meV per atom in nine of ten, but about one magnetic run in fifty ended in another state."}, "notes": ["A learned potential took the relaxation's first steps, and DFT finished it. No distortion of lower symmetry was looked for, except any that an order of spins or orbitals brings, so the crystal may be unstable against one.", "The values with spin–orbit coupling rest on a further run, with no atom moved and the spins started along c. All the others leave it out.", "The hull is built from a list of measured and predicted phases of these elements, in the same method. Most of those were relaxed by a learned potential and then loosely by DFT, which in a few left the potential's cell as it was.", "In our tests the cohesive energies of 22 transition metals missed by 0.4 eV per atom on average, and a compound carries its elements' errors in proportion.", "The states at the Fermi level are averaged over about 0.1 eV.", "Our list of phases has no other structure of this formula, so none was compared.", "r²SCAN puts grey tin, the reference for Sn, about 0.1 eV per atom too far below white tin, the metal (against the real difference in Mehl et al., arXiv:2010.07168). So a metal's formation energy can be about 0.1 eV too high for each Sn atom, as our fit to measured intermetallics also finds, with a wide scatter. That changes its energy above the hull only where elemental Sn is a competing phase.", "r²SCAN can give a metal moments that are too large, or that the real one lacks, and can choose the wrong order."], "caution": "Some of these results are doubtful; see the notes after them.", "structure": {"cell": {"a": 6.339}, "sites": [["Ti", "4a", 0, 0, 0], ["Mn", "4c", 0.25, 0.25, 0.25], ["Ir", "4d", 0.75, 0.75, 0.75], ["Sn", "4b", 0.5, 0.5, 0.5]], "relaxed_in": "r²SCAN", "before_relaxation": {"source": "a calculated one from the Open Quantum Materials Database", "space_group": "F-43m", "cell": {"a": 6.22}, "sites": [["Ti", "4a", 0, 0, 0], ["Mn", "4c", 0.25, 0.25, 0.25], ["Ir", "4d", 0.75, 0.75, 0.75], ["Sn", "4b", 0.5, 0.5, 0.5]]}}, "values": {"formation_energy_eV_per_atom": -0.428, "energy_above_hull_meV_per_atom": 126, "cohesive_energy_eV_per_atom": 5.0, "band_gap_eV": 0.0, "states_at_fermi_level_per_eV_per_atom": 0.46, "unenhanced_sommerfeld_coefficient_mJ_per_K2_per_mol_of_atoms": 1.09, "density_g_per_cm3": 10.79, "volume_Å3_per_atom": 15.92, "magnetic_order": "antiferromagnetic", "kind_of_order_is_decided_in_this_method": true, "net_moment_μB_per_formula_unit": 0.0, "formation_energy_with_spin_orbit_eV_per_atom": -0.42, "band_gap_with_spin_orbit_eV": 0.0, "states_at_fermi_level_with_spin_orbit_per_eV_per_atom": 0.47, "dimensions_of_bonding": 3, "is_polar": false, "nearest_neighbours_Å": {"Mn–Sn": 2.74, "Ti–Ir": 2.74}, "neighbours": {"Ti": "4 Ir at 2.74 Å, 4 Mn at 2.74 Å and 6 Sn at 3.17 Å", "Mn": "4 Sn at 2.74 Å, 4 Ti at 2.74 Å and 6 Ir at 3.17 Å", "Ir": "4 Ti at 2.74 Å, 4 Sn at 2.74 Å and 6 Mn at 3.17 Å", "Sn": "4 Mn at 2.74 Å, 4 Ir at 2.74 Å and 6 Ti at 3.17 Å"}, "lowest_mixture_of_other_formulas": [{"formula": "TiIrSn", "space_group": "Cm", "share_of_atoms": 0.6, "formation_energy_eV_per_atom": -0.726, "structure_is_by_analogy": true}, {"formula": "Mn3Ir", "space_group": "Pm-3m", "share_of_atoms": 0.2, "formation_energy_eV_per_atom": -0.363, "structure_is_by_analogy": true}, {"formula": "Mn2TiSn", "space_group": "Fm-3m", "share_of_atoms": 0.2, "formation_energy_eV_per_atom": -0.228, "structure_is_by_analogy": true}], "energy_above_that_mixture_meV_per_atom": 126}, "notes_on_the_results": {"notes": ["The formation energy is relative to ω-Ti (lower in r²SCAN than its usual form), antiferromagnetic δ-Mn (lower in r²SCAN than its usual form), fcc Ir and grey Sn.", "In its magnetic order, a distortion strains the crystal by up to 2.8%, which is averaged out in the structure that is given."]}, "run_times": {"relaxation_and_ground_state": ["The learned potential PET-OMat, first guess at the structure, which DFT may not use (4 atoms): 9 s on 4 vCPUs (AMD EPYC).", "r²SCAN single point (4 atoms, 6×6×6 k-mesh, spin-polarised): 12 s on 4 vCPUs (AMD EPYC).", "r²SCAN relaxation (4 atoms, 9×9×9 k-mesh, spin-polarised, 5 steps): 17 s on 4 vCPUs (AMD EPYC).", "r²SCAN relaxation, 3 runs (spin-polarised): from 14 s (8 atoms, 338 k-points, 5 steps) to 16 s (8 atoms, 294 k-points, 6 steps) on 16 vCPUs (AMD EPYC), summing to 45 s.", "r²SCAN single point, 7 runs (spin-polarised): from 8 s (4 atoms, 8×8×8 k-mesh, light settings) to 45 s (8 atoms, 720 k-points) on 4 vCPUs (AMD EPYC), summing to 2.5 min.", "r²SCAN single point with band energies (8 atoms, 720 k-points, bands at 165 k-points, spin-polarised): 24 s on 16 vCPUs (AMD EPYC).", "r²SCAN single point with density of states (8 atoms, 245 k-points, 1,960-point k-mesh for the density of states, spin-polarised): 15 s on 16 vCPUs (AMD EPYC).", "r²SCAN+SOC single point with density of states (8 atoms, 245 k-points, 1,960-point k-mesh for the density of states): 34 s on 16 vCPUs (AMD EPYC).", "Together these used 44 vCPU-minutes."]}}